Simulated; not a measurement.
{"material": "amorphous Al₂O₃ on InAs", "family": "amorphous insulators on silicon, germanium and other cubic channels", "design": {"channel": "InAs", "host": "Al", "guest": null, "share": 0.1, "nitrogen": 0}, "what": "one periodic stack of amorphous Al₂O₃ and InAs(001), with two interfaces", "formula": "Al74In48As40O123", "method": "A stack is periodic, with two abrupt interfaces on InAs(001), and has no native oxide, interlayer, hydrogen or fixed charge. Both of the channel's faces end in In. The insulator has just enough extra anions to take the electrons of the faces' cut bonds. The insulator was melted and quenched between the faces by the learned potential PET-MAD, with every mass set to 25 u, under restraints that keep the channel whole, its back bonds free of anions, the anions apart and the film unpolarised. Then r²SCAN relaxed it for up to about eight steps at one k-point, with the channel's inner planes held, and lined up the two sides by the potentials at their atoms. The insulator's edges are medians over 6 cells of the glass alone, which PET-MAD quenched and r²SCAN relaxed. They are from PBE0 with 1/ε∞ of exact exchange, in one snapshot of PET-MAD's zero-point and 300 K vibrations. The channel's edges are HSE06's at r²SCAN's lattice, with the valence edge raised as spin–orbit coupling raises r²SCAN's. The code is our DFT code, but for the channel's lattice and spin–orbit shift and the glass's ε∞, which are VASP's.", "check_against_measurements": {"summary": "This method failed its check, against internal photoemission from one group on 12 channels and photoemission from seven groups on silicon. Between channels, a change in the insulator's conduction edge over the channel's valence edge was 0.68 eV off (root mean square), where 0.5 was allowed and predicting no change gives 0.70. A change of insulator was 0.69 eV off for electrons, against 0.64, and 0.87 for holes, against 0.92. Without silica, both were about twice as far off as predicting no change. Against internal photoemission, the conduction edges of insulators other than silica lay 0.5 eV too low on silicon, on average, and 0.5 eV too high on germanium. Barriers for holes were 0.7 eV too high on average, and Al₂O₃'s and HfO₂'s on silicon 0.9 to 2.3 eV too high. Nine of the alloy channels weren't compared, SiGe among them. The channel's gap, which the barrier for electrons subtracts, is unchecked, as are the density, the permittivity and the bonds.", "properties": {}}, "caveats": ["The potential feels no long-range field, and it sets where the ions near the interface end up, and so the interface's dipole. Melting eight pairs again in r²SCAN moved their mean barriers by up to 0.7 eV, and the standard errors leave that out.", "A stack has a gap if r²SCAN gives it over 0.3 eV at its one k-point. The others are averaged in, and the mean is unsound if they are the majority.", "By our own rule, a cell is partly crystallised if its cations' strongest Bragg peak is over half a perfect crystal's. Glassy ones have 0.15 to 0.4 of it, and some lie between.", "The hybrid's gaps of these glasses can miss those of real films by about 2 eV either way. Silica's is 9.9 eV against a measured 8.9 (Afanas'ev and Stesmans, 2000)."], "against_photoemission": "In this design's mean, the insulator's conduction edge over the channel's valence edge is 0.14 eV above one group's measured value, and the barrier for holes is 1.06 eV above what follows from that group's gap of the insulator.", "this_stack": {"electron_barrier_ev": 2.981, "hole_barrier_ev": 4.033, "r2scan_gap_at_one_k_point_ev": 1.158}, "mean_of_all_stacks": {"electron_barrier_ev": 3.353, "hole_barrier_ev": 3.661, "percent_with_a_gap": 100.0}, "partly_crystallised": false, "strongest_bragg_peak_of_the_cations": 0.151, "mean_atom_of_the_channel_faces": {"bonds_to_insulator_anions": 2.812, "bonds_to_insulator_cations": 0.812, "bonds_along_the_face": 0.0, "share_with_under_four_bonds": 0.0}, "largest_force_left_ev_angstrom": 0.109, "quench_ps": 13.8, "structure_from_learned_potential": {"lattice_angstrom": [[12.219, 0.0, 0.0], [0.0, 12.219, 0.0], [0.0, 0.0, 32.194]], "sites_fractional": [["In", 0.9956, 0.0157, 0.4771], ["In", 0.2153, 0.2314, 0.4672], ["In", 0.009, 0.5957, 0.4961], ["In", 0.274, 0.7899, 0.4693], ["In", 0.4984, 0.0434, 0.4826], ["In", 0.7685, 0.2576, 0.4719], ["In", 0.5147, 0.5203, 0.4699], ["In", 0.7542, 0.7741, 0.4791], ["As", 0.1071, 0.3912, 0.4318], ["As", 0.3766, 0.1386, 0.4258], ["As", 0.1253, 0.8927, 0.4269], ["As", 0.3724, 0.6316, 0.4243], ["As", 0.6403, 0.3882, 0.426], ["As", 0.885, 0.1328, 0.4241], ["As", 0.6163, 0.8928, 0.4334], ["As", 0.8844, 0.6482, 0.4323], ["In", 0.0113, 0.2621, 0.3784], ["In", 0.2573, 0.0078, 0.3785], ["In", 0.0081, 0.7576, 0.3797], ["In", 0.245, 0.494, 0.3809], ["In", 0.5098, 0.26, 0.3798], ["In", 0.7475, 0.0004, 0.3815], ["In", 0.5076, 0.7574, 0.3811], ["In", 0.7636, 0.5127, 0.3803], ["As", 0.125, 0.125, 0.3321], ["As", 0.375, 0.375, 0.3321], ["As", 0.125, 0.625, 0.3321], ["As", 0.375, 0.875, 0.3321], ["As", 0.625, 0.125, 0.3321], ["As", 0.875, 0.375, 0.3321], ["As", 0.625, 0.625, 0.3321], ["As", 0.875, 0.875, 0.3321], ["In", 0.0, 0.0, 0.2846], ["In", 0.25, 0.25, 0.2846], ["In", 0.0, 0.5, 0.2846], ["In", 0.25, 0.75, 0.2846], ["In", 0.5, 0.0, 0.2846], ["In", 0.75, 0.25, 0.2846], ["In", 0.5, 0.5, 0.2846], ["In", 0.75, 0.75, 0.2846], ["As", 0.125, 0.375, 0.2372], ["As", 0.375, 0.125, 0.2372], ["As", 0.125, 0.875, 0.2372], ["As", 0.375, 0.625, 0.2372], ["As", 0.625, 0.375, 0.2372], ["As", 0.875, 0.125, 0.2372], ["As", 0.625, 0.875, 0.2372], ["As", 0.875, 0.625, 0.2372], ["In", 0.0, 0.25, 0.1898], ["In", 0.25, 0.0, 0.1898], ["In", 0.0, 0.75, 0.1898], ["In", 0.25, 0.5, 0.1898], ["In", 0.5, 0.25, 0.1898], ["In", 0.75, 0.0, 0.1898], ["In", 0.5, 0.75, 0.1898], ["In", 0.75, 0.5, 0.1898], ["As", 0.125, 0.125, 0.1423], ["As", 0.375, 0.375, 0.1423], ["As", 0.125, 0.625, 0.1423], ["As", 0.375, 0.875, 0.1423], ["As", 0.625, 0.125, 0.1423], ["As", 0.875, 0.375, 0.1423], ["As", 0.625, 0.625, 0.1423], ["As", 0.875, 0.875, 0.1423], ["In", 0.9898, 0.0011, 0.0928], ["In", 0.2579, 0.2413, 0.0992], ["In", 0.0007, 0.4952, 0.0927], ["In", 0.2503, 0.7459, 0.0972], ["In", 0.5112, 0.9901, 0.099], ["In", 0.761, 0.2447, 0.0916], ["In", 0.5059, 0.4987, 0.0948], ["In", 0.764, 0.7379, 0.095], ["As", 0.13, 0.3491, 0.0513], ["As", 0.3904, 0.1208, 0.0553], ["As", 0.121, 0.8619, 0.0494], ["As", 0.3671, 0.6129, 0.0495], ["As", 0.6427, 0.3908, 0.0444], ["As", 0.8655, 0.111, 0.0389], ["As", 0.623, 0.8616, 0.0497], ["As", 0.8846, 0.6243, 0.044], ["In", 0.0436, 0.2025, 0.0008], ["In", 0.2621, 0.9921, 0.0156], ["In", 0.063, 0.7042, 0.9963], ["In", 0.258, 0.4688, 0.0047], ["In", 0.5057, 0.2562, 0.0113], ["In", 0.6902, 0.9977, 0.9918], ["In", 0.4665, 0.7649, 0.0075], ["In", 0.7496, 0.5175, 0.9865], ["Al", 0.2626, 0.9608, 0.8759], ["O", 0.9471, 0.9419, 0.5971], ["O", 0.7503, 0.7292, 0.545], ["O", 0.5492, 0.9703, 0.5412], ["O", 0.622, 0.2638, 0.8961], ["O", 0.0643, 0.3603, 0.6666], ["O", 0.611, 0.1514, 0.9778], ["O", 0.2179, 0.6596, 0.5831], ["O", 0.6626, 0.4273, 0.8508], ["O", 0.0202, 0.3288, 0.9477], ["O", 0.8213, 0.0105, 0.6712], ["O", 0.1998, 0.4427, 0.599], ["O", 0.7394, 0.6868, 0.9561], ["O", 0.8554, 0.7577, 0.7816], ["O", 0.5795, 0.7214, 0.7417], ["O", 0.841, 0.6234, 0.8809], ["O", 0.5965, 0.9941, 0.8492], ["Al", 0.7783, 0.9689, 0.7222], ["Al", 0.5667, 0.2428, 0.5272], ["Al", 0.2972, 0.1757, 0.8676], ["O", 0.38, 0.2772, 0.89], ["Al", 0.8675, 0.6608, 0.9321], ["O", 0.9659, 0.7899, 0.8469], ["Al", 0.9887, 0.0911, 0.7552], ["Al", 0.326, 0.2015, 0.5597], ["O", 0.8599, 0.7838, 0.6433], ["O", 0.7798, 0.2741, 0.8118], ["O", 0.8254, 0.3056, 0.5338], ["O", 0.5014, 0.6814, 0.9508], ["O", 0.2488, 0.2928, 0.5287], ["O", 0.2194, 0.8923, 0.732], ["O", 0.5256, 0.135, 0.7105], ["O", 0.1284, 0.0561, 0.7492], ["Al", 0.2299, 0.1135, 0.628], ["O", 0.6078, 0.6469, 0.4928], ["O", 0.793, 0.6062, 0.6155], ["Al", 0.4647, 0.5942, 0.9082], ["Al", 0.7707, 0.4664, 0.6286], ["O", 0.3376, 0.6259, 0.8855], ["O", 0.4642, 0.7363, 0.8264], ["O", 0.544, 0.3826, 0.5244], ["Al", 0.4844, 0.4746, 0.5591], ["Al", 0.1805, 0.5721, 0.6234], ["O", 0.582, 0.0611, 0.6319], ["Al", 0.4727, 0.7697, 0.7729], ["O", 0.4426, 0.7311, 0.6683], ["O", 0.087, 0.7941, 0.6164], ["Al", 0.2056, 0.6011, 0.9121], ["O", 0.9001, 0.4231, 0.6043], ["O", 0.8467, 0.4567, 0.6785], ["Al", 0.8664, 0.6783, 0.8293], ["O", 0.9282, 0.0863, 0.5359], ["Al", 0.7261, 0.7392, 0.7542], ["Al", 0.1255, 0.7805, 0.7282], ["Al", 0.9987, 0.7326, 0.6507], ["O", 0.1903, 0.0958, 0.8884], ["O", 0.7501, 0.9624, 0.5853], ["O", 0.32, 0.3448, 0.6794], ["Al", 0.5274, 0.0228, 0.7443], ["Al", 0.6162, 0.7344, 0.8401], ["O", 0.6225, 0.1737, 0.4848], ["Al", 0.4652, 0.0034, 0.8244], ["Al", 0.7476, 0.3587, 0.8933], ["Al", 0.0281, 0.4702, 0.9496], ["O", 0.4763, 0.4511, 0.9052], ["O", 0.2686, 0.2312, 0.817], ["O", 0.6748, 0.8115, 0.8828], ["O", 0.3817, 0.682, 0.7463], ["O", 0.0902, 0.0941, 0.6045], ["O", 0.1447, 0.898, 0.5544], ["Al", 0.7076, 0.5562, 0.873], ["O", 0.0564, 0.3629, 0.8287], ["Al", 0.3662, 0.3788, 0.9291], ["O", 0.4723, 0.1095, 0.7888], ["Al", 0.4108, 0.2216, 0.6896], ["O", 0.101, 0.5374, 0.9889], ["O", 0.9808, 0.698, 0.5536], ["O", 0.5885, 0.5562, 0.5782], ["Al", 0.525, 0.3453, 0.8704], ["O", 0.1667, 0.0872, 0.9776], ["O", 0.7572, 0.638, 0.7105], ["O", 0.9035, 0.5364, 0.9556], ["O", 0.9762, 0.7534, 0.9391], ["O", 0.3767, 0.0523, 0.8629], ["Al", 0.003, 0.4759, 0.8564], ["O", 0.2319, 0.6726, 0.812], ["O", 0.6446, 0.4884, 0.6646], ["Al", 0.8511, 0.6411, 0.5644], ["O", 0.8637, 0.5269, 0.5321], ["Al", 0.6846, 0.1783, 0.9323], ["O", 0.6006, 0.8877, 0.9478], ["O", 0.8011, 0.264, 0.9316], ["O", 0.8707, 0.1847, 0.6117], ["Al", 0.6263, 0.0379, 0.5792], ["O", 0.7208, 0.8426, 0.713], ["O", 0.4351, 0.8966, 0.6105], ["Al", 0.7542, 0.6938, 0.6579], ["Al", 0.3235, 0.7399, 0.8502], ["O", 0.6902, 0.3587, 0.607], ["Al", 0.2287, 0.0008, 0.5316], ["Al", 0.6121, 0.17, 0.669], ["O", 0.9937, 0.5928, 0.8228], ["O", 0.1993, 0.6604, 0.721], ["O", 0.3833, 0.342, 0.9806], ["O", 0.5172, 0.3171, 0.8159], ["Al", 0.2807, 0.8189, 0.9396], ["Al", 0.868, 0.9618, 0.5505], ["Al", 0.6707, 0.3596, 0.7997], ["Al", 0.0417, 0.8235, 0.8971], ["Al", 0.1562, 0.939, 0.7843], ["O", 0.1918, 0.9664, 0.6487], ["O", 0.0761, 0.8051, 0.7808], ["O", 0.3792, 0.5308, 0.5297], ["O", 0.2877, 0.4723, 0.7643], ["O", 0.7394, 0.2114, 0.6813], ["Al", 0.9734, 0.4556, 0.651], ["O", 0.6326, 0.7668, 0.6462], ["O", 0.6613, 0.8238, 0.7996], ["O", 0.9362, 0.174, 0.868], ["Al", 0.0988, 0.043, 0.9298], ["O", 0.5278, 0.7601, 0.568], ["Al", 0.0901, 0.7083, 0.8258], ["Al", 0.7296, 0.4931, 0.7103], ["O", 0.4649, 0.9152, 0.7792], ["O", 0.7113, 0.4767, 0.9225], ["Al", 0.9884, 0.1603, 0.5771], ["O", 0.7195, 0.6341, 0.8229], ["Al", 0.5025, 0.7677, 0.6204], ["O", 0.1652, 0.6831, 0.509], ["Al", 0.8336, 0.9198, 0.6288], ["Al", 0.4396, 0.8718, 0.5489], ["Al", 0.2904, 0.6389, 0.5364], ["Al", 0.7681, 0.2581, 0.581], ["O", 0.2887, 0.2492, 0.6092], ["O", 0.1499, 0.3049, 0.7432], ["O", 0.2911, 0.5597, 0.6576], ["O", 0.347, 0.8412, 0.8909], ["Al", 0.916, 0.2767, 0.8281], ["O", 0.3525, 0.952, 0.5097], ["O", 0.1738, 0.9095, 0.9225], ["Al", 0.2772, 0.3674, 0.7304], ["O", 0.1783, 0.1533, 0.6801], ["O", 0.9641, 0.167, 0.7058], ["Al", 0.6191, 0.666, 0.5461], ["Al", 0.2698, 0.6088, 0.7662], ["O", 0.4454, 0.1756, 0.5345], ["O", 0.6562, 0.1763, 0.5661], ["O", 0.875, 0.8966, 0.5029], ["Al", 0.6975, 0.9601, 0.8095], ["Al", 0.1125, 0.7528, 0.5625], ["Al", 0.9439, 0.0334, 0.8546], ["O", 0.0798, 0.5198, 0.9004], ["Al", 0.8597, 0.1545, 0.6665], ["O", 0.5221, 0.279, 0.6589], ["O", 0.9849, 0.1229, 0.9465], ["Al", 0.5671, 0.3976, 0.6343], ["O", 0.6746, 0.0189, 0.7589], ["Al", 0.6474, 0.9459, 0.8991], ["Al", 0.0944, 0.9411, 0.6074], ["O", 0.7282, 0.0455, 0.9221], ["O", 0.1513, 0.0867, 0.4985], ["O", 0.9996, 0.9634, 0.8967], ["Al", 0.3349, 0.6612, 0.6924], ["O", 0.3531, 0.8749, 0.9813], ["O", 0.3582, 0.7609, 0.5264], ["O", 0.899, 0.9757, 0.7517], ["O", 0.5873, 0.6365, 0.8836], ["Al", 0.1913, 0.0143, 0.7001], ["Al", 0.6261, 0.7464, 0.9311], ["O", 0.2159, 0.6981, 0.9545], ["O", 0.1448, 0.7246, 0.878], ["O", 0.6833, 0.4328, 0.7548], ["O", 0.0639, 0.463, 0.53], ["O", 0.5088, 0.929, 0.698], ["O", 0.0299, 0.9896, 0.8122], ["O", 0.0416, 0.5879, 0.6435], ["O", 0.2672, 0.4787, 0.9373], ["O", 0.2816, 0.07, 0.575], ["Al", 0.4603, 0.9936, 0.6504], ["Al", 0.9378, 0.2351, 0.9189], ["Al", 0.0852, 0.2502, 0.6973], ["Al", 0.149, 0.3693, 0.5551], ["Al", 0.1297, 0.2735, 0.7958], ["Al", 0.9336, 0.8775, 0.7961], ["O", 0.0316, 0.2896, 0.5633], ["O", 0.8872, 0.387, 0.8707], ["O", 0.2428, 0.9051, 0.826], ["O", 0.3628, 0.0949, 0.6626], ["O", 0.8294, 0.9682, 0.8303], ["Al", 0.9318, 0.405, 0.5494], ["O", 0.3755, 0.2652, 0.7421], ["Al", 0.4119, 0.2378, 0.7918], ["O", 0.0144, 0.7894, 0.6983], ["Al", 0.5756, 0.8, 0.6959], ["Al", 0.3099, 0.3853, 0.6281], ["O", 0.4413, 0.4205, 0.6073], ["O", 0.9996, 0.2008, 0.7904]]}, "structure_after_r2scan": {"lattice_angstrom": [[12.219, 0.0, 0.0], [0.0, 12.219, 0.0], [0.0, 0.0, 32.194]], "sites_fractional": [["In", 0.9894, 0.013, 0.4759], ["In", 0.2099, 0.2287, 0.4657], ["In", 0.0015, 0.5918, 0.4946], ["In", 0.2696, 0.7892, 0.4691], ["In", 0.4907, 0.0401, 0.4807], ["In", 0.761, 0.2535, 0.4709], ["In", 0.5097, 0.5169, 0.4682], ["In", 0.7491, 0.7714, 0.4773], ["As", 0.1028, 0.3895, 0.4311], ["As", 0.3719, 0.1391, 0.4243], ["As", 0.1211, 0.8905, 0.4264], ["As", 0.3671, 0.6306, 0.4241], ["As", 0.6379, 0.3872, 0.425], ["As", 0.8798, 0.1311, 0.4232], ["As", 0.6121, 0.8908, 0.4324], ["As", 0.8801, 0.646, 0.4309], ["In", 0.0083, 0.2592, 0.3782], ["In", 0.2542, 0.0054, 0.3785], ["In", 0.0061, 0.7555, 0.3794], ["In", 0.242, 0.4921, 0.3808], ["In", 0.5083, 0.2589, 0.3796], ["In", 0.7451, 0.998, 0.3813], ["In", 0.5043, 0.7544, 0.3813], ["In", 0.7626, 0.5116, 0.38], ["As", 0.125, 0.125, 0.3321], ["As", 0.375, 0.375, 0.3321], ["As", 0.125, 0.625, 0.3321], ["As", 0.375, 0.875, 0.3321], ["As", 0.625, 0.125, 0.3321], ["As", 0.875, 0.375, 0.3321], ["As", 0.625, 0.625, 0.3321], ["As", 0.875, 0.875, 0.3321], ["In", 0.0, 0.0, 0.2846], ["In", 0.25, 0.25, 0.2846], ["In", 0.0, 0.5, 0.2846], ["In", 0.25, 0.75, 0.2846], ["In", 0.5, 0.0, 0.2846], ["In", 0.75, 0.25, 0.2846], ["In", 0.5, 0.5, 0.2846], ["In", 0.75, 0.75, 0.2846], ["As", 0.125, 0.375, 0.2372], ["As", 0.375, 0.125, 0.2372], ["As", 0.125, 0.875, 0.2372], ["As", 0.375, 0.625, 0.2372], ["As", 0.625, 0.375, 0.2372], ["As", 0.875, 0.125, 0.2372], ["As", 0.625, 0.875, 0.2372], ["As", 0.875, 0.625, 0.2372], ["In", 0.0, 0.25, 0.1898], ["In", 0.25, 0.0, 0.1898], ["In", 0.0, 0.75, 0.1898], ["In", 0.25, 0.5, 0.1898], ["In", 0.5, 0.25, 0.1898], ["In", 0.75, 0.0, 0.1898], ["In", 0.5, 0.75, 0.1898], ["In", 0.75, 0.5, 0.1898], ["As", 0.125, 0.125, 0.1423], ["As", 0.375, 0.375, 0.1423], ["As", 0.125, 0.625, 0.1423], ["As", 0.375, 0.875, 0.1423], ["As", 0.625, 0.125, 0.1423], ["As", 0.875, 0.375, 0.1423], ["As", 0.625, 0.625, 0.1423], ["As", 0.875, 0.875, 0.1423], ["In", 0.9886, 0.0015, 0.0924], ["In", 0.2539, 0.2449, 0.0979], ["In", 0.9972, 0.4976, 0.0921], ["In", 0.2484, 0.7472, 0.096], ["In", 0.5092, 0.9913, 0.0977], ["In", 0.7584, 0.2455, 0.0911], ["In", 0.5042, 0.4992, 0.094], ["In", 0.7611, 0.7406, 0.094], ["As", 0.1229, 0.3494, 0.0492], ["As", 0.3852, 0.1209, 0.0539], ["As", 0.1156, 0.8606, 0.0478], ["As", 0.3626, 0.6111, 0.0479], ["As", 0.6392, 0.3905, 0.0426], ["As", 0.8606, 0.1093, 0.0382], ["As", 0.6177, 0.8609, 0.0472], ["As", 0.8783, 0.6235, 0.0421], ["In", 0.0361, 0.2008, 0.9987], ["In", 0.2556, 0.9935, 0.0139], ["In", 0.0537, 0.7026, 0.9944], ["In", 0.2508, 0.4688, 0.0023], ["In", 0.4991, 0.2562, 0.0097], ["In", 0.6826, 0.9982, 0.9895], ["In", 0.4586, 0.7648, 0.0054], ["In", 0.7399, 0.5172, 0.9836], ["Al", 0.2515, 0.9595, 0.8739], ["O", 0.9365, 0.9406, 0.5956], ["O", 0.7423, 0.7253, 0.5424], ["O", 0.5389, 0.9688, 0.5393], ["O", 0.6124, 0.2635, 0.8932], ["O", 0.0519, 0.3561, 0.6648], ["O", 0.602, 0.1504, 0.9748], ["O", 0.2046, 0.6547, 0.5815], ["O", 0.6522, 0.4266, 0.8479], ["O", 0.011, 0.3269, 0.9447], ["O", 0.8081, 0.0084, 0.669], ["O", 0.1886, 0.4396, 0.5971], ["O", 0.7289, 0.6863, 0.9534], ["O", 0.8439, 0.756, 0.779], ["O", 0.5672, 0.719, 0.7394], ["O", 0.828, 0.6244, 0.8784], ["O", 0.5839, 0.992, 0.8465], ["Al", 0.7667, 0.9654, 0.72], ["Al", 0.5566, 0.2403, 0.5249], ["Al", 0.2859, 0.1744, 0.8654], ["O", 0.3707, 0.2756, 0.887], ["Al", 0.8573, 0.6604, 0.9296], ["O", 0.9543, 0.7887, 0.8444], ["Al", 0.9768, 0.0878, 0.7539], ["Al", 0.3164, 0.1983, 0.558], ["O", 0.8499, 0.7814, 0.6413], ["O", 0.7701, 0.2728, 0.8081], ["O", 0.8155, 0.3019, 0.5326], ["O", 0.4906, 0.6811, 0.948], ["O", 0.239, 0.2899, 0.5269], ["O", 0.2093, 0.8894, 0.7301], ["O", 0.5137, 0.1306, 0.7076], ["O", 0.1158, 0.0521, 0.7468], ["Al", 0.2199, 0.1098, 0.6259], ["O", 0.5995, 0.6473, 0.4899], ["O", 0.7815, 0.6037, 0.6133], ["Al", 0.453, 0.5936, 0.9056], ["Al", 0.7592, 0.4639, 0.6268], ["O", 0.3261, 0.6257, 0.8826], ["O", 0.452, 0.7364, 0.824], ["O", 0.5338, 0.3803, 0.5215], ["Al", 0.4731, 0.4713, 0.5567], ["Al", 0.1689, 0.5678, 0.6221], ["O", 0.5705, 0.0581, 0.6295], ["Al", 0.4597, 0.7675, 0.7704], ["O", 0.4315, 0.7265, 0.6657], ["O", 0.0752, 0.7912, 0.6135], ["Al", 0.1959, 0.5998, 0.91], ["O", 0.8892, 0.4212, 0.6025], ["O", 0.835, 0.455, 0.6766], ["Al", 0.8546, 0.6768, 0.8268], ["O", 0.9195, 0.0836, 0.5338], ["Al", 0.7137, 0.737, 0.7524], ["Al", 0.116, 0.7777, 0.7264], ["Al", 0.9888, 0.7304, 0.6486], ["O", 0.1792, 0.0946, 0.8861], ["O", 0.74, 0.9593, 0.5829], ["O", 0.3076, 0.3399, 0.6771], ["Al", 0.5161, 0.0197, 0.7419], ["Al", 0.6044, 0.7336, 0.8375], ["O", 0.6133, 0.1721, 0.4823], ["Al", 0.453, 0.0011, 0.8217], ["Al", 0.7377, 0.3586, 0.8909], ["Al", 0.0184, 0.4686, 0.9471], ["O", 0.4657, 0.4507, 0.9015], ["O", 0.2575, 0.2296, 0.8145], ["O", 0.6629, 0.8112, 0.8801], ["O", 0.3708, 0.6773, 0.7439], ["O", 0.0826, 0.0901, 0.6009], ["O", 0.1339, 0.8949, 0.5514], ["Al", 0.6957, 0.5557, 0.8705], ["O", 0.0458, 0.3622, 0.8258], ["Al", 0.3578, 0.3771, 0.9265], ["O", 0.4612, 0.1072, 0.786], ["Al", 0.3993, 0.218, 0.6873], ["O", 0.0927, 0.536, 0.9857], ["O", 0.9708, 0.6934, 0.5509], ["O", 0.5772, 0.554, 0.5746], ["Al", 0.5153, 0.3448, 0.8675], ["O", 0.1587, 0.0863, 0.9752], ["O", 0.7457, 0.636, 0.7083], ["O", 0.8938, 0.5354, 0.9525], ["O", 0.9661, 0.7526, 0.9367], ["O", 0.3643, 0.051, 0.8598], ["Al", 0.9927, 0.4747, 0.8538], ["O", 0.2196, 0.6714, 0.8093], ["O", 0.6333, 0.4857, 0.6624], ["Al", 0.8413, 0.6362, 0.5624], ["O", 0.854, 0.5228, 0.5295], ["Al", 0.675, 0.1774, 0.9293], ["O", 0.5906, 0.8876, 0.9453], ["O", 0.7914, 0.2634, 0.9287], ["O", 0.8602, 0.1813, 0.6099], ["Al", 0.6165, 0.035, 0.5773], ["O", 0.7094, 0.8394, 0.7106], ["O", 0.4238, 0.893, 0.6083], ["Al", 0.7441, 0.6918, 0.656], ["Al", 0.3101, 0.7404, 0.8478], ["O", 0.6787, 0.3569, 0.6047], ["Al", 0.2204, 0.9972, 0.5296], ["Al", 0.6006, 0.1669, 0.6667], ["O", 0.9819, 0.5912, 0.82], ["O", 0.1882, 0.657, 0.7186], ["O", 0.3777, 0.3405, 0.9777], ["O", 0.5074, 0.3157, 0.813], ["Al", 0.2713, 0.8183, 0.9379], ["Al", 0.8591, 0.959, 0.5486], ["Al", 0.6601, 0.3581, 0.7973], ["Al", 0.0312, 0.8224, 0.8949], ["Al", 0.144, 0.9366, 0.7823], ["O", 0.1803, 0.9623, 0.6464], ["O", 0.0639, 0.8035, 0.7784], ["O", 0.3679, 0.5278, 0.5275], ["O", 0.2762, 0.469, 0.7617], ["O", 0.7274, 0.2109, 0.6782], ["Al", 0.9617, 0.4523, 0.6496], ["O", 0.622, 0.7636, 0.644], ["O", 0.6496, 0.8227, 0.7971], ["O", 0.9254, 0.1734, 0.8657], ["Al", 0.0893, 0.0414, 0.9279], ["O", 0.522, 0.7601, 0.5659], ["Al", 0.078, 0.7068, 0.8236], ["Al", 0.7181, 0.4914, 0.7083], ["O", 0.4521, 0.9132, 0.7762], ["O", 0.7003, 0.4763, 0.9196], ["Al", 0.9781, 0.157, 0.5755], ["O", 0.7075, 0.633, 0.8198], ["Al", 0.4927, 0.7643, 0.6182], ["O", 0.1569, 0.6804, 0.5068], ["Al", 0.8223, 0.9171, 0.6269], ["Al", 0.43, 0.8699, 0.5483], ["Al", 0.2796, 0.6351, 0.5355], ["Al", 0.7571, 0.2553, 0.5797], ["O", 0.2757, 0.2464, 0.6068], ["O", 0.1395, 0.3003, 0.7408], ["O", 0.2804, 0.5548, 0.6557], ["O", 0.3363, 0.8409, 0.8888], ["Al", 0.9051, 0.2764, 0.8256], ["O", 0.3433, 0.9468, 0.5068], ["O", 0.1639, 0.9084, 0.9206], ["Al", 0.2664, 0.3633, 0.7281], ["O", 0.1652, 0.1479, 0.6776], ["O", 0.9522, 0.1629, 0.7038], ["Al", 0.6101, 0.6645, 0.5434], ["Al", 0.2582, 0.6053, 0.7641], ["O", 0.4347, 0.1742, 0.5316], ["O", 0.6462, 0.1732, 0.5637], ["O", 0.8666, 0.8946, 0.5006], ["Al", 0.6858, 0.9585, 0.8074], ["Al", 0.1019, 0.7493, 0.5603], ["Al", 0.9321, 0.0323, 0.8525], ["O", 0.0708, 0.5183, 0.8975], ["Al", 0.8477, 0.152, 0.6648], ["O", 0.5102, 0.2755, 0.6564], ["O", 0.9749, 0.1198, 0.9447], ["Al", 0.5555, 0.3943, 0.6325], ["O", 0.6633, 0.0156, 0.7564], ["Al", 0.6353, 0.9451, 0.8967], ["Al", 0.0842, 0.9379, 0.6049], ["O", 0.7184, 0.045, 0.9181], ["O", 0.1457, 0.084, 0.4959], ["O", 0.9899, 0.9621, 0.894], ["Al", 0.3248, 0.6564, 0.6903], ["O", 0.3447, 0.8746, 0.9791], ["O", 0.3477, 0.758, 0.5273], ["O", 0.8872, 0.9727, 0.7494], ["O", 0.5754, 0.6359, 0.8807], ["Al", 0.1776, 0.0095, 0.698], ["Al", 0.6151, 0.7463, 0.9286], ["O", 0.2054, 0.6977, 0.9518], ["O", 0.1337, 0.7244, 0.8753], ["O", 0.6717, 0.432, 0.7526], ["O", 0.0537, 0.4576, 0.5276], ["O", 0.4976, 0.9256, 0.6953], ["O", 0.0174, 0.9886, 0.8097], ["O", 0.03, 0.5849, 0.6419], ["O", 0.2596, 0.4782, 0.9345], ["O", 0.2751, 0.0654, 0.5729], ["Al", 0.4485, 0.9906, 0.6483], ["Al", 0.9281, 0.2318, 0.9173], ["Al", 0.0737, 0.2457, 0.6953], ["Al", 0.1386, 0.3649, 0.5536], ["Al", 0.1187, 0.2716, 0.7936], ["Al", 0.9214, 0.8756, 0.7942], ["O", 0.0211, 0.2862, 0.5617], ["O", 0.8752, 0.3883, 0.8669], ["O", 0.2302, 0.902, 0.8241], ["O", 0.3519, 0.0932, 0.6591], ["O", 0.8179, 0.9668, 0.8279], ["Al", 0.9214, 0.4014, 0.5479], ["O", 0.3652, 0.2617, 0.7397], ["Al", 0.4019, 0.2358, 0.7895], ["O", 0.0075, 0.7899, 0.6954], ["Al", 0.5649, 0.7971, 0.6937], ["Al", 0.2986, 0.3822, 0.6261], ["O", 0.4305, 0.4168, 0.6049], ["O", 0.9886, 0.1996, 0.788]]}, "definitions": "The barrier for holes is the channel's valence edge less the insulator's, and that for electrons is the insulator's conduction edge less the channel's. By our own rule, the glass's valence edge passes over one filled level for every 20 anions, which in oxides usually puts it 0.2 to 0.7 eV under the highest, and with nitrogen can put it further. Its conduction edge passes over up to as many empty levels that are spread over fewer than ten atoms.", "run_times": ["r²SCAN and HSE06 on the channel's crystal in our DFT code (8 atoms): 52 s on 16 vCPUs (AMD EPYC).", "melt, quench and vibrations of the glass with PET-MAD, 6 runs (125 atoms): 1,840 to 2,189 s each on 4 vCPUs (Intel Xeon).", "r²SCAN relaxation of the glass in our DFT code, 6 runs (125 atoms): 111 to 282 s each on 16 vCPUs (AMD EPYC, Intel Xeon).", "levels of the glass in our DFT code, once with HSE06 and twice with dielectric-dependent PBE0, 6 runs (125 atoms): 141 to 354 s each on 16 vCPUs (AMD EPYC, Intel Xeon).", "melt and quench of the insulator on the channel with PET-MAD, 10 runs (285 atoms): 770 to 1,747 s each on 16 vCPUs (AMD EPYC, Intel Xeon).", "r²SCAN relaxation of the stack in our DFT code, 10 runs (285 atoms): 229 to 521 s each on 16 vCPUs (AMD EPYC, Intel Xeon)."]}